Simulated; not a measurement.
{"formula": "PuRe2SiC", "space_group": "Cmcm", "property": "Bader charges", "method": {"name": "r²SCAN, with Bader's analysis of the density", "program": "our DFT code", "known_error": "In our tests on over 100 crystals, our DFT code's and VASP's mean charges of an element differed by 0.01 e in the median, and by about 0.3 e at most, in perchlorates, where our DFT code's match a calculation with all the electrons."}, "notes": ["A Bader charge is not an oxidation state: in a salt it's usually smaller, and in an alloy it also counts how the atoms share the space.", "Our own script averages the atoms' charges, and gives any maximum of the density on a bond between two like atoms of a non-metal or metalloid to those atoms.", "Electrons between the atoms, as in an electride, count as an atom's unless the density has a maximum there.", "The values leave out spin–orbit coupling.", "The remaining notes are on the crystal's structure and ground state.", "A partly filled 5f shell has several states in r²SCAN, and a calculation can end in one that is up to 0.1 eV per atom above the lowest, with another gap and another ranking of the magnetic orders. In our tests, r²SCAN's volumes for metals with moments on plutonium ran from 6% too small to 10% too large.", "The ground state's moments on plutonium are the spins alone, without the orbital moments that spin–orbit coupling brings. The real moments on plutonium, and their order, may be quite different, and in many such metals they vanish.", "DFT can miss strong correlation in the 5f bands of plutonium, so the real states at the Fermi level may be quite different.", "r²SCAN can give a metal moments that are too large, or that the real one lacks, and can choose the wrong order."], "structure": {"cell": {"a": 3.939, "b": 10.873, "c": 7.335}, "sites": [["Pu", "4c", 0, 0.459, 0.25], ["Re", "8f", 0, 0.175, 0.0595], ["Si", "4c", 0, 0.7344, 0.25], ["C", "4a", 0, 0, 0]], "relaxed_in": "r²SCAN", "starting_structure": "a calculated one from the Alexandria database"}, "values": {"mean_charges_e": {"Pu": 1.57, "Re": -0.04, "Si": -0.1, "C": -1.38}, "mean_basin_volumes_Å3": {"Pu": 18.9, "Re": 17.2, "Si": 13.3, "C": 12.1}}, "ground_state": {"method": "r²SCAN", "program": "our DFT code", "energy_above_hull_meV_per_atom": 0, "magnetic_order": "antiferromagnetic"}, "run_times": {"this_property": ["Our DFT code, r²SCAN single point with Bader charges (10 atoms, 540 k-points, spin-polarised): 76 s on 16 vCPUs (Intel Xeon)."]}}